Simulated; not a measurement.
{"material": "amorphous Ta₆₄Si₃₀Te₆ oxide", "family": "optical oxide films and glasses", "design": {"base": "Ta", "second": "Si", "second_percent": 30, "third": "Te", "third_percent": 6, "fourth": null, "fourth_percent": 0}, "nominal_atomic_percent": {"O": 69.88, "Si": 9.04, "Ta": 19.28, "Te": 1.81}, "method": "The learned potential PET-MAD-S 1.6 cooled 6 melts of about 100 atoms (starting temperature 3900 to 4500 K) at 87 to 98 K/ps, with its pressure corrected to DFT's, to 45% of their starting temperature, and then to 300 K in a few ps. r²SCAN+rVV10 then relaxed each glass's atoms and volume at 0 K. Springs kept the hot anions from pairing. So fast a quench leaves more disorder than a real glass has, and the composition may really crystallise or unmix. VASP then calculated the cells in r²SCAN+rVV10 at one k-point, without spin. A cell counts as relaxed if no force is over 0.15 eV/Å. A learned potential proposes how the ions follow a strain or a field, and directions in which it slides are pinned. That can leave one cell's modulus a fifth too high. The moduli are Voigt's averages, an upper bound. Neighbours are counted within 1.32 times the cation's usual distance to its three nearest anions, and their means are over the cations. The mean bond length averages each kind of bond's median. The formation energy is from the elements' crystals and molecules, whose runs had their own cutoff and k-meshes, with no correction. The electrons' responses are plain r²SCAN's. The spectrum is of independent electrons on a finer mesh, with the empty bands raised by HSE06's shift. Tauc's line is fitted where α is 30,000 to 200,000 per cm, and no gap is given where it ends well below the cells' lowest transitions. The index is at 633 nm, from ε∞ in a finite field, with that spectrum's dispersion.", "check_against_measurements": {"summary": "Against measurements on dense films and bulk glasses of oxides and oxynitrides, this method's mean error, and its root-mean-square error in a change, were: density 1% low and 5% (45 cases); Young's modulus 18% low and 21% (29 cases); index 1% high and 3% (34 cases); dielectric constant κ 3% low and 37% (76 cases); Tauc gap 13% low and 23% (31 cases, and 1 with no value). Over amorphous materials of all sorts, they were 1% high and 2% for 50 bond lengths, and 1% high and 13% for 53 coordination numbers. No formation energy or thermal conductivity was compared.", "properties": {"density": {"bar": "met", "least_change_taken_as_resolved": "12%"}, "Young's modulus": {"bar": "missed, with an error in a change of 21% (23% among films), against a bar of 11% and 64% for predicting no change", "least_change_taken_as_resolved": "26%"}, "refractive index": {"bar": "missed, with an error in a change of 4.1% among films, against a bar of 3.5% and 19% for predicting no change", "least_change_taken_as_resolved": "7%"}, "dielectric constant κ": {"bar": "missed, with an error in a change of 37% (45% among films), against a bar of 15% and 90% for predicting no change", "least_change_taken_as_resolved": "57%"}, "Tauc gap": {"bar": "missed, with an error in a change of 23%, against a bar of 9% and 39% for predicting no change", "least_change_taken_as_resolved": "26%"}, "mean bond length": {"bar": "missed, with an error in a change of 2.7% among films, against a bar of 2% and 22% for predicting no change", "least_change_taken_as_resolved": "4%"}, "mean coordination number": {"bar": "missed, with an error in a change of 13% (15% among films), against a bar of 10% and 69% for predicting no change", "least_change_taken_as_resolved": "17%"}}}, "density_g_per_cm3": {"mean": 5.87, "standard_error": 0.101, "cells": 6}, "youngs_modulus_gpa": {"mean": 80.074, "standard_error": 2.071, "cells": 6}, "refractive_index": {"mean": 1.919, "standard_error": 0.024, "cells": 4}, "static_dielectric_constant": {"mean": 13.02, "standard_error": 0.85, "cells": 4}, "tauc_gap_ev": {"mean": 4.672, "standard_error": 0.065, "cells": 4}, "mean_coordination": {"mean": 4.978, "standard_error": 0.038, "cells": 6}, "mean_bond_length_angstrom": {"mean": 1.866, "standard_error": 0.002, "cells": 6}, "formation_energy_ev_per_atom": {"mean": -2.881, "standard_error": 0.01, "cells": 6}, "reuss_lower_bound_on_youngs_modulus_gpa": 73.721, "neighbours": {"O": {"Si": {"number": 0.514, "median_distance_angstrom": 1.622}, "Ta": {"number": 1.526, "median_distance_angstrom": 1.943}, "Te": {"number": 0.105, "median_distance_angstrom": 1.946}}, "Si": {"O": {"number": 4.0, "median_distance_angstrom": 1.622}}, "Ta": {"O": {"number": 5.526, "median_distance_angstrom": 1.943}}, "Te": {"O": {"number": 4.0, "median_distance_angstrom": 1.946}}}, "spectrum": {"note": "Near and below the gap it includes the defect states that so fast a quench leaves.", "photon_energy_ev": [3.7, 4.2, 4.7, 5.2, 5.7, 6.2, 6.7, 7.2, 7.7], "epsilon_2": [0.0, 0.0, 0.046, 0.519, 1.775, 3.418, 4.179, 4.15, 3.862]}, "notes_on_the_results": {"remarks": ["HSE06's highest filled and lowest empty levels at Γ, which may be a defect's, lie 4.66, 4.51, 4.96, 4.72 eV apart in the cells. It puts the six levels on each side of the gap 1.06 eV further apart, on average, than r²SCAN does.", "Tauc's line is fitted to the cells' mean r²SCAN spectrum of independent electrons, raised by that much, where α is 30,000 to 200,000 cm⁻¹. α first reaches 10,000 cm⁻¹ at 4.80 eV and 100,000 cm⁻¹ at 5.40 eV.", "The cells' own indices are 1.927, 1.976, 1.859, 1.914, and those cells' mean density is 5.907 g/cm³."]}, "run_times": ["melt and quench on the learned potential PET-MAD-S 1.6 (with VASP's single points, to correct its pressure), 6 runs (96 to 103 atoms): 5,785 to 8,170 s each on 4 vCPUs (Intel Xeon).", "r²SCAN+rVV10 relaxation in VASP, 6 runs (96 to 103 atoms): 540 to 1,707 s each on 16 vCPUs (AMD EPYC, Intel Xeon).", "r²SCAN response to a field in VASP, 4 runs (96 to 103 atoms): 1,344 to 3,962 s each on 16 vCPUs (AMD EPYC, Intel Xeon).", "r²SCAN+rVV10 force constants in VASP, 4 runs (96 to 103 atoms): 528 to 2,873 s each on 16 vCPUs (AMD EPYC, Intel Xeon).", "r²SCAN+rVV10 elastic constants in VASP, 6 runs (96 to 103 atoms): 804 to 1,997 s each on 16 vCPUs (AMD EPYC, Intel Xeon).", "HSE06 levels in VASP, 4 runs (96 to 103 atoms): 237 to 448 s each on 16 vCPUs (AMD EPYC).", "r²SCAN optical spectrum in VASP, 4 runs (96 to 103 atoms): 772 to 1,181 s each on 16 vCPUs (AMD EPYC, Intel Xeon).", "r²SCAN response to a field in VASP (again, by damped steps, as the Born charges had missed their sum rule) (96 atoms): 2,239 s on 16 vCPUs (Intel Xeon)."]}